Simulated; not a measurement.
{"formula": "Ba3La3Cu6O14", "space_group": "Fmm2", "property": "Bader charges", "method": {"name": "r²SCAN, with Bader's analysis of the density", "program": "our DFT code", "known_error": "In our tests on over 100 crystals, our DFT code's and VASP's mean charges of an element differed by 0.01 e in the median, and by about 0.3 e at most, in perchlorates, where our DFT code's match a calculation with all the electrons."}, "notes": ["Sites are numbered by element in the order of the structure's list, and are given only where an element's atoms differ by 0.05 e or more.", "A Bader charge is not an oxidation state: in a salt it's usually smaller, and in an alloy it also counts how the atoms share the space.", "Our own script averages the atoms' charges, and gives any maximum of the density on a bond between two like atoms of a non-metal or metalloid to those atoms.", "Electrons between the atoms, as in an electride, count as an atom's unless the density has a maximum there.", "The remaining notes are on the crystal's structure and ground state.", "r²SCAN binds monovalent Cu in oxides too weakly against divalent Cu and the metal, by about 0.1 eV for each Cu atom in our test against measurement. So it makes Cu₂O unstable against CuO and Cu, though the real one is stable.", "Without a U, r²SCAN can turn an insulating oxide or halide with moments into a metal.", "r²SCAN can give a metal moments that are too large, or that the real one lacks, and can choose the wrong order."], "structure": {"cell": {"a": 7.709, "b": 7.852, "c": 23.353}, "sites": [["Ba", "4a", 0, 0, 0], ["Ba", "4a", 0, 0, 0.1808], ["Ba", "4a", 0, 0, 0.5019], ["La", "4a", 0, 0, 0.3403], ["La", "4a", 0, 0, 0.6819], ["La", "4a", 0, 0, 0.8406], ["Cu", "8b", 0.25, 0.25, 0.0927], ["Cu", "8b", 0.25, 0.25, 0.2637], ["Cu", "8b", 0.25, 0.25, 0.4169], ["O", "8b", 0.25, 0.25, 0.014], ["O", "8b", 0.25, 0.25, 0.1717], ["O", "8c", 0, 0.2419, 0.7687], ["O", "8c", 0, 0.2487, 0.4058], ["O", "8d", 0.2158, 0, 0.5987], ["O", "8d", 0.249, 0, 0.7706], ["O", "8d", 0.2506, 0, 0.407]], "relaxed_in": "r²SCAN", "starting_structure": "a calculated one from the Materials Project"}, "values": {"mean_charges_e": {"Ba": 1.55, "La": 2.12, "Cu": 1.07, "O": -1.25}, "charges_of_unlike_sites_e": {"La1": 2.1, "La2": 2.15, "La3": 2.1, "Cu1": 1.01, "Cu2": 1.1, "Cu3": 1.1, "O1": -1.27, "O2": -1.25, "O3": -1.26, "O4": -1.26, "O5": -1.17, "O6": -1.27, "O7": -1.26}, "mean_basin_volumes_Å3": {"Ba": 22.1, "La": 17.6, "Cu": 10.7, "O": 12.2}}, "ground_state": {"method": "r²SCAN", "program": "our DFT code", "energy_above_hull_meV_per_atom": 12, "magnetic_order": "antiferromagnetic"}, "run_times": {"this_property": ["Our DFT code, r²SCAN single point with Bader charges (26 atoms, 243 k-points, spin-polarised): 6.3 min on 16 vCPUs (Intel Xeon)."]}}